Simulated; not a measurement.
{"formula": "CaV3O8", "space_group": "C2/m", "property": "band gap and magnetic moments under pressure", "method": {"name": "r²SCAN+U (U = 1 eV on V), from cells of slightly less and more volume with the shape and atoms relaxed, at 0 K", "program": "dft", "known_error": "In our tests of r²SCAN on nine mostly stiff crystals without moments, the gap's dE/d ln V was on average 1.0 eV from the measured one and its dE/dP 7 meV per GPa, though a soft crystal's error per GPa can be many times that, and those tests say nothing of a magnet's slopes."}, "notes": ["The remaining notes are on the crystal's structure and ground state.", "r²SCAN+U can choose the wrong magnetic order, or give one to a crystal that really has none.", "A U can give moments to a compound with one d electron that really has none, as it does the metal SrVO₃, and VO₂, whose ions really pair."], "caution": "Some of these results are doubtful; see the notes after them.", "structure": {"cell": {"a": 8.386, "b": 5.614, "c": 6.781, "beta": 90.92}, "sites": [["Ca", "2a", 0, 0, 0], ["V", "2c", 0, 0, 0.5], ["V", "4i", 0.363, 0, 0.726], ["O", "4i", 0.2173, 0, 0.5434], ["O", "4i", 0.2795, 0, 0.9426], ["O", "8j", 0.0237, 0.2402, 0.2903]], "relaxed_in": "r²SCAN+U (U = 1 eV on V)", "starting_structure": "a calculated one from the Open Quantum Materials Database"}, "values": {"gap_slope_with_pressure_meV_per_GPa": -15.8, "gap_slope_with_log_volume_eV": 0.97, "least_direct_gap_slope_with_log_volume_eV": 0.23, "log_moment_slope_with_log_volume": 0.16, "hydrostatic_bulk_modulus_GPa": 61.3}, "ground_state": {"method": "r²SCAN+U", "program": "dft", "energy_above_hull_meV_per_atom": 16, "band_gap_eV": 0.95, "magnetic_order": "ferromagnetic", "kind_of_order_is_decided_in_this_method": false}, "notes_on_the_results": {"notes": ["With 2% less and more volume (steps of 0.02 in ln V), and the shape and atoms relaxed, in the same magnetic order, the pressure changes by +1.25 and −1.21 GPa, which is a bulk modulus of 61.3 GPa. Each 1% of volume changes a by 0.61%, b by 0.04% and c by 0.34%, and the angles too.", "The r²SCAN+U gap changes by −18 meV when squeezed and by +21 meV when stretched, so dE/d ln V is 0.97 eV and dE/dP is −15.8 meV per GPa.", "The least direct gap changes by −2 meV when squeezed and by +7 meV when stretched, so its dE/d ln V is 0.23 eV and its dE/dP is −3.7 meV per GPa. The two sides differ, so that slope is rough.", "The integral of the spin density's size, which is 0.10 μB per atom, changes by −0.31% when squeezed and by +0.33% when stretched, so d ln m/d ln V is 0.16. The net moment doesn't change.", "A slope of under 1 eV in the volume is within the method's error, so even its sign is unsure.", "The remaining notes are on the crystal's structure and ground state.", "Learned potentials relaxed some other structures of this formula and put them higher, and DFT didn't calculate them, so one may still be lower.", "The magnetic order is undecided, since the lowest states are too close to rank with confidence.", "The gap depends on the order: in r²SCAN+U and on the same k-points, another state, with opposed spins and no net moment, has a gap that is 0.21 eV wider."]}, "run_times": {"this_property": ["r²SCAN+U relaxation in a fixed cell, 9 runs (12 atoms, 240 k-points, spin-polarised): from 19 s (2 steps) to 1.7 min (6 steps) on 16 vCPUs, summing to 9.3 min.", "r²SCAN+U single point with band energies, 3 runs (12 atoms, 240 k-points, spin-polarised): from 22 s to 23 s (both of those: bands at 43 k-points) on 16 vCPUs (Intel Xeon), summing to 68 s.", "Together these used 2.8 vCPU-hours."]}}